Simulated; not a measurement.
{"formula": "KCu2H3", "space_group": "Cmcm", "property": "electric field gradients and quadrupole couplings", "method": {"name": "r²SCAN", "program": "dft", "known_error": "In our tests on 74 crystals, 83 quadrupole couplings of various elements lay typically 10% from the measured ones, and within 25% four times in five, though small ones can be far off."}, "notes": ["The gradients are for atoms at rest. Vzz is the tensor's principal value of largest size. A coupling is the size of eQVzz/h, for the isotope's tabulated quadrupole moment Q (Stone, IAEA, INDC(NDS)-0833, 2021). A site's number counts its element's sites in the structure's order.", "Our tests had no ²H.", "The remaining notes are on the crystal's structure and ground state.", "The gap in r²SCAN is typically 20 to 30% too narrow, by our tests."], "caution": "Some of these results are doubtful; see the notes after them.", "structure": {"cell": {"a": 7.655, "b": 9.687, "c": 4.672}, "sites": [["K", "4c", 0, 0.1868, 0.25], ["Cu", "8e", 0.3398, 0, 0], ["H", "4c", 0, 0.5761, 0.25], ["H", "8g", 0.2269, 0.9161, 0.25]], "relaxed_in": "r²SCAN", "starting_structure": "a calculated one, made by putting other elements into a structure from the Materials Project or the Crystallography Open Database and relaxing it with the learned potential PET-OMat"}, "values": {"sites": {"K": {"Vzz_1e21_V_per_m2": 0.99, "asymmetry": 0.88, "isotope": "39K", "quadrupole_coupling_size_MHz": 1.44, "highest_NQR_line_MHz": 0.81}, "Cu": {"Vzz_1e21_V_per_m2": 7.41, "asymmetry": 1.0, "isotope": "63Cu", "quadrupole_coupling_size_MHz": 39.4, "highest_NQR_line_MHz": 22.8}, "H1": {"Vzz_1e21_V_per_m2": -0.26, "asymmetry": 0.19, "isotope": "2H", "quadrupole_coupling_size_MHz": 0.018, "highest_NQR_line_MHz": 0.014}, "H2": {"Vzz_1e21_V_per_m2": -0.56, "asymmetry": 0.0, "isotope": "2H", "quadrupole_coupling_size_MHz": 0.039, "highest_NQR_line_MHz": 0.029}}}, "ground_state": {"method": "r²SCAN", "program": "dft", "energy_above_hull_meV_per_atom": 44, "magnetic_order": "none"}, "notes_on_the_results": {"notes": ["By Löwdin's projections, Cu's d orbitals hold 9.83 electrons, and dxy + dx²−y² − (dxz + dyz)/2 − dz² is −0.03, with z along the axis of Vzz. These counts move charge from anions to cations, so they compare only between sites with like neighbours, and to about 0.03 electron. A positive imbalance makes Vzz more positive, but uneven p orbitals, which aren't counted, often outweigh it.", "Where the asymmetry is near 1, Vzz's sign and axis say little."]}, "run_times": {"this_property": ["r²SCAN single point with electric field gradients (12 atoms, 200 k-points): 14 s on 4 vCPUs (Intel Xeon).", "r²SCAN single point (12 atoms, 200 k-points): 26 s on 4 vCPUs (Intel Xeon).", "Together these used 2.7 vCPU-minutes."]}}